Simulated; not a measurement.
{"formula": "Al2SbP", "space_group": "P-4m2", "property": "lattice thermal conductivity", "of": {"temperature_K": 600}, "method": {"name": "the phonons' Boltzmann equation with three-phonon, four-phonon and isotope scattering, and wave-like tunnelling between branches, on forces from r²SCAN+rVV10", "program": "The DFT code, phono3py 4.13 and FourPhonon 1.3, with our own scripts for the force constants", "known_error": "In our test of r²SCAN near 300 K on 44 crystals that are bonded in three dimensions, it lay typically 13% above single crystals' measured values and 50% above polycrystals', and one in ten was off by a factor of 2."}, "notes": ["Sb and P are ordered here on sites with like surroundings, over which a real sample may mix them at random. The conductivity is the ordered model's. Scattering by disorder is left out, so the disordered alloy's may be several times lower, above all where it mixes unlike masses.", "The conductivity is a mean over directions, for the perfect lattice as it is at 0 K, whether or not that survives to this temperature.", "The force constants were fitted to the forces in 128 randomly displaced supercells, with Born charges found by perturbation theory with r²SCAN.", "The strongest bonds set the cubic forces' share, which says little of a loosely held atom.", "The carriers' medians are weighted by the heat that each mode carries, and that of the free path needn't be the product of the other two. These medians follow whichever modes still carry the heat, so more scattering can raise them.", "Branches are counted from the lowest at each wavevector.", "The phonons' mesh has 3,757 wavevectors, and a listed mode's share of the heat is that of all its equivalent wavevectors together. The modes nearest Γ also stand for the longer waves that the mesh misses, so their shares, and those of the lowest frequencies, depend on the mesh. The four-phonon rates are sampled at random, so the lifetime and share of a mode that is scattered mostly that way can be far off.", "The grains' walls are taken to scatter every phonon. The values by axis within one grain include tunnelling.", "Wavevectors q are in the reciprocal axes of the conventional cell.", "The values leave out spin–orbit coupling.", "The remaining notes are on the crystal's structure and ground state.", "Without spin–orbit coupling, a narrow gap in r²SCAN+rVV10 of a compound of Sb, Te, Hg or Tl can be too wide as well as too narrow.", "With spin–orbit coupling a gap in r²SCAN+rVV10 is usually too narrow, so it needn't be nearer the real one than the gap without."], "values": {"conductivity_W_per_m_K": 18, "conductivity_by_axis_W_per_m_K": {"a": 20, "b": 20, "c": 14}, "isotopically_pure_conductivity_W_per_m_K": 18, "conductivity_in_100_nm_grains_W_per_m_K": 9.2, "conductivity_by_axis_within_one_100_nm_grain_W_per_m_K": {"a": 11, "b": 11, "c": 6.1}, "frequency_below_which_heat_is_carried_in_100_nm_grains_cm-1": {"50%": 78, "90%": 179}, "percent_of_heat_by_the_lowest_three_branches_in_100_nm_grains": 71, "lattice_thermal_diffusivity_mm2_per_s": 11, "isochoric_heat_capacity_MJ_per_m3_K": 1.63, "heat_carriers": {"median_free_path_nm": 110, "median_speed_km_per_s": 2.8, "median_lifetime_ps": 41, "percent_of_heat_capacity_that_carries_half_the_heat": 2.0}, "frequency_below_which_heat_is_carried_cm-1": {"50%": 63, "90%": 138}, "percent_of_heat_by_frequency_cm-1": {"0 to 20": 6, "20 to 40": 20, "40 to 60": 21, "60 to 80": 25, "80 to 100": 11, "100 to 120": 5, "120 to 140": 4, "140 to 160": 3, "160 to 180": 2, "180 to 200": 1, "over 200": 4}, "percent_of_heat_by_branch": {"1": 33, "2": 31, "3": 20, "4": 7, "5": 6, "6": 1, "7 to 12": 2}, "modes_that_carry_the_most_heat": [{"branch": 3, "at": "q = (1/17, 0, 0)", "equivalent_wavevectors": 4, "frequency_cm-1": 29, "speed_km_per_s": 5.9, "lifetime_ps": 120, "percent_of_heat": 2.0}, {"branch": 3, "at": "q = (1/17, 0, 1/13)", "equivalent_wavevectors": 8, "frequency_cm-1": 41, "speed_km_per_s": 6.0, "lifetime_ps": 69, "percent_of_heat": 2.0}, {"branch": 3, "at": "q = (0, 0, 1/13)", "equivalent_wavevectors": 2, "frequency_cm-1": 24, "speed_km_per_s": 5.4, "lifetime_ps": 270, "percent_of_heat": 1.7}, {"branch": 1, "at": "q = (1/17, 1/17, 1/13)", "equivalent_wavevectors": 8, "frequency_cm-1": 23, "speed_km_per_s": 3.1, "lifetime_ps": 240, "percent_of_heat": 1.7}, {"branch": 1, "at": "q = (1/17, 0, 1/13)", "equivalent_wavevectors": 8, "frequency_cm-1": 19, "speed_km_per_s": 2.9, "lifetime_ps": 250, "percent_of_heat": 1.7}, {"branch": 1, "at": "q = (1/17, 0, 0)", "equivalent_wavevectors": 4, "frequency_cm-1": 13, "speed_km_per_s": 2.6, "lifetime_ps": 480, "percent_of_heat": 1.6}, {"branch": 2, "at": "q = (1/17, 0, 1/13)", "equivalent_wavevectors": 8, "frequency_cm-1": 20, "speed_km_per_s": 3.1, "lifetime_ps": 200, "percent_of_heat": 1.6}, {"branch": 3, "at": "q = (2/17, 1/17, 1/13)", "equivalent_wavevectors": 16, "frequency_cm-1": 65, "speed_km_per_s": 4.9, "lifetime_ps": 46, "percent_of_heat": 1.3}], "heat_capacity_weighted_anharmonic_linewidth_percent_of_frequency": 0.94, "cubic_forces_at_classical_thermal_displacements_percent_of_harmonic": 24, "four_phonon_percent_of_heat_carrying_phonons_scattering": 20, "tunnelling_percent_of_conductivity": 0}, "structure": {"cell": {"a": 4.101, "c": 5.823}, "sites": [["Al", "2g", 0, 0.5, 0.2778], ["Sb", "1a", 0, 0, 0], ["P", "1c", 0.5, 0.5, 0.5]], "relaxed_in": "r²SCAN+rVV10", "starting_structure": "a calculated one from the Alexandria database"}, "ground_state": {"method": "r²SCAN+rVV10", "program": "dft", "energy_above_hull_meV_per_atom": 75, "magnetic_order": "none"}, "notes_on_the_results": {"notes": ["The conductivity would be 31% higher without four-phonon scattering, and 3% lower in the relaxation-time approximation.", "Our own correction for the longest sound waves, which phono3py's mesh samples poorly, gives 7% of the conductivity.", "By the fitted force constants, the lowest optical mode at Γ is 104 cm⁻¹, moving the atoms mostly perpendicular to c, with 42% of its kinetic energy on Al, 34% on P and 25% on Sb; and the lowest mode of the waves that double the cell, at R, is 54 cm⁻¹, moving the atoms mostly perpendicular to c, with 85% of its kinetic energy on Sb and 15% on Al. A mode can be low because its atoms are heavy, so these shares needn't show which atom is held most loosely.", "A separate calculation of its harmonic spectrum, by frozen waves, found no imaginary mode at its own wavevectors."]}, "run_times": {"this_property": ["Drawing of randomly displaced supercells: 1 s on 4 vCPUs (AMD EPYC).", "r²SCAN+rVV10 single point, 44 runs: from 5 s (32 atoms, 2×2×2 k-mesh) to 15 s (32 atoms, 3×3×3 k-mesh) on 16 vCPUs, summing to 5.5 min.", "r²SCAN+rVV10 single point, 88 runs: from 6 s (16 atoms, 2×2×2 k-mesh) to 13 s (28 atoms, 9 k-points) on 4 vCPUs (AMD EPYC), summing to 15 min.", "r²SCAN DFPT permittivity and Born charges with their ground state (4 atoms, 216 k-points, 1,000-point k-mesh for the density and further k-points of its own for the field's response): 81 s on 4 vCPUs (AMD EPYC).", "phono3py and FourPhonon, phonon Boltzmann transport with three-phonon scattering and randomly sampled four-phonon processes, after a fit of force constants to given forces (4 atoms, 3,757 three-phonon q-points): 1.9 min on 16 vCPUs (Intel Xeon).", "Together these used 3.1 vCPU-hours."]}}